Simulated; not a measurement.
{"material": "amorphous SiO₂/largely crystalline HfO₂ with an oxide layer of 75% Ta and 25% Ba", "family": "dipole layers between amorphous silica and largely crystalline hafnia", "design": {"dopant": "Ta", "codopant": "Ba", "share": 25}, "added_cations_1e14_per_cm2": {"Ba": 1.81, "Ta": 5.44}, "method": "Learned potentials made this structure. NEP89 quenched the two films, and PET-MAD relaxed them, and then, with every mass set to 25 u, melted the middle of the stack at 5000 K, held it at 3200 K for 4.5 ps, cooled it to 1400 K in 9 ps and then to 100 K, and relaxed it. r²SCAN at 500 eV (PAW, Γ point, dipole correction) then relaxed it for up to 12 steps, towards 0.12 eV/Å. Atoms tagged 0 stayed where the potentials put them, and those tagged 2 moved as one body. The undoped stacks' and crystalline oxides' values were calculated beforehand in the DFT code, with the same PAW files. A threshold shift is the vacuum step of a blank, which is the same stack with a layer of HfO₂, less this stack's.", "check_against_measurements": "This method missed its check: for six elements, differences between mean shifts were 0.32 V off, where 0.25 was allowed and predicting no change gives 0.44. That supports a large change's direction, and not its size. The other quantities are unchecked. No measured shift was compared for Ba.", "limits": "There is no silicon channel, gate metal or fixed charge, and the layer was put at the interface by hand. The potentials have no explicit long-range electrostatics. PET-MAD's energies favour large dipoles more than r²SCAN's do, so it probably exaggerates differences between layers. The slab's free faces can set its gap. The melt's height is fixed by an assumed volume for each oxide, which the added thickness mostly repeats.", "note": "This is one small glass. Its step scatters from glass to glass by 0.6 to 1.2 V, depending on the layer, so only the mean of many is a prediction. A state's shares are as the DFT code divides it among the atoms, and another division would give other shares.", "zero_of_the_shifts": "The blank only adds HfO₂ to HfO₂, which should shift nothing, yet its vacuum step lies 0.26 ± 0.05 V from that of the stack with no layer, for an unknown cause. So the zero of these shifts is unsure by about that much, and those from the blank were mostly more negative than the measured ones.", "threshold_shift_of_all_cells_V": {"mean": -0.51, "standard_error": 0.082, "cells": 127, "mean_from_the_stack_with_no_layer": -0.246}, "r2SCAN": {"vacuum_step_hafnia_less_silica_eV": -1.738, "slab_gap_eV": 3.513, "highest_filled_state_shares": {"O": 0.96, "Si": 0.01, "Hf": 0.02, "Ta": 0.01, "Ba": 0.01}, "lowest_empty_state_shares": {"O": 0.38, "Si": 0.0, "Hf": 0.11, "Ta": 0.51, "Ba": 0.0}, "threshold_shift_V": 0.321, "largest_force_left_eV_per_angstrom": 0.103, "dopants": {"Ba": {"effective_coordination_number": 7.11, "oxygen_bond_angstrom": 2.853, "share_of_its_oxygens_on_Si": 0.35, "share_of_its_oxygens_on_Hf": 0.65}, "Ta": {"effective_coordination_number": 4.98, "oxygen_bond_angstrom": 1.925, "share_of_its_oxygens_on_Si": 0.35, "share_of_its_oxygens_on_Hf": 0.46}}, "Si_O_Si_bridges": 42, "oxygens_on_one_Si": 12, "O_O_bonds": 0}, "structure_from_the_learned_potentials": {"cell_angstrom": [10.5, 10.5, 30.0], "elements": "O O O O O O Si O O O O O Si Si O O Si O O Si O O Si Si O O O Si O Si Si O O O O O Si O O O Si O O Si Si Si O Si Si Si Si Si O O Si Si O O O O O Si O O Si O O O O O O O Hf O Hf Hf O Hf Hf Hf O Hf O O O O O O O Hf Hf O Hf Hf O O O O Hf O O O Hf O O O O Hf O O O O O Hf O O O Hf Hf Hf O Hf O O O Hf Hf O O O O O O O O O O Hf Hf O O O Hf O Ta O O O O Ta O Ba Ta O O O O O O O Ta Ta O Ba O Ta O O O", "tags": "1101110100001111010000111111010101100110101000101111100111111001100000012111212122221221212121112122112121121112211121111222212211221222212111221111111111111111111111111", "positions_angstrom": [[9.663, 3.298, 10.838], [3.497, 8.535, 12.85], [5.738, 10.232, 6.394], [7.809, 9.446, 15.078], [1.375, 6.075, 17.174], [4.047, 0.311, 11.036], [6.43, 6.566, 7.622], [9.975, 9.364, 10.503], [1.25, 0.537, 7.507], [0.655, 1.933, 5.387], [3.642, 8.702, 6.832], [6.142, 5.999, 9.144], [7.23, 2.937, 13.669], [4.861, 6.353, 10.062], [10.059, 1.295, 9.143], [6.212, 7.855, 13.842], [0.728, 7.141, 8.023], [2.223, 1.724, 9.597], [9.621, 7.134, 5.476], [8.644, 1.46, 8.361], [10.139, 5.967, 7.78], [3.02, 0.403, 5.714], [2.977, 4.716, 11.624], [0.85, 1.078, 13.538], [8.197, 9.094, 12.464], [8.459, 0.907, 11.34], [7.733, 6.175, 12.672], [8.783, 5.504, 13.718], [0.461, 9.756, 5.281], [6.148, 6.543, 12.878], [0.999, 1.764, 8.544], [3.947, 5.049, 10.363], [2.16, 6.698, 7.371], [0.911, 7.328, 9.6], [7.416, 3.147, 12.059], [4.944, 6.432, 6.908], [1.363, 0.512, 5.89], [7.749, 2.41, 9.362], [10.429, 10.47, 12.809], [7.773, 0.113, 8.135], [3.154, 0.36, 9.664], [8.379, 9.39, 5.965], [8.315, 1.894, 14.33], [7.14, 9.61, 7.022], [4.124, 10.233, 6.771], [3.674, 7.267, 7.543], [5.928, 10.275, 13.148], [10.28, 2.947, 6.371], [2.203, 7.482, 13.016], [9.257, 10.086, 11.761], [0.938, 8.668, 10.487], [8.29, 2.449, 10.896], [10.073, 4.877, 12.912], [0.056, 8.493, 7.428], [9.87, 8.713, 5.975], [7.11, 9.236, 13.666], [2.412, 0.693, 13.285], [1.165, 8.179, 12.0], [5.708, 2.538, 13.88], [9.088, 0.725, 17.162], [0.607, 2.537, 12.928], [9.252, 5.818, 6.424], [8.962, 2.128, 6.909], [5.464, 6.934, 11.45], [0.222, 3.75, 11.942], [9.746, 4.379, 5.78], [3.961, 7.389, 9.138], [6.796, 8.162, 7.685], [7.65, 5.815, 6.83], [4.055, 0.388, 8.265], [0.745, 3.134, 7.687], [2.101, 9.627, 9.872], [5.194, 6.743, 23.188], [8.706, 7.096, 21.047], [3.389, 3.194, 20.564], [8.741, 5.901, 19.262], [5.193, 2.859, 24.662], [6.987, 8.471, 20.606], [3.443, 4.155, 24.292], [1.542, 0.655, 19.249], [1.694, 2.86, 24.664], [6.945, 9.406, 24.289], [10.444, 0.376, 22.903], [6.944, 2.906, 22.707], [5.27, 1.72, 21.04], [5.196, 8.111, 24.66], [5.193, 0.052, 24.714], [8.023, 3.115, 16.872], [3.442, 2.905, 22.707], [0.922, 5.449, 15.437], [3.444, 9.406, 24.289], [10.42, 9.879, 19.01], [6.941, 4.156, 24.292], [10.415, 3.291, 20.593], [10.472, 1.934, 19.097], [1.687, 4.314, 20.781], [3.444, 0.378, 22.9], [5.029, 0.343, 17.447], [8.692, 6.742, 23.19], [10.447, 8.156, 22.703], [10.395, 4.663, 19.047], [8.678, 1.82, 20.99], [10.444, 9.403, 24.291], [3.392, 4.572, 19.001], [3.445, 5.628, 22.903], [3.992, 10.016, 14.994], [1.662, 7.035, 20.999], [1.693, 6.742, 23.187], [5.183, 4.271, 20.778], [10.348, 7.195, 19.06], [8.262, 6.002, 17.191], [8.694, 8.111, 24.661], [8.693, 0.052, 24.719], [6.961, 3.237, 20.627], [2.71, 4.768, 14.911], [2.751, 6.116, 12.402], [10.445, 2.903, 22.71], [8.758, 0.594, 19.236], [10.44, 8.473, 20.56], [1.644, 5.781, 19.139], [1.887, 9.578, 20.479], [5.195, 1.492, 23.189], [3.445, 8.155, 22.705], [1.693, 5.301, 24.715], [5.193, 5.302, 24.716], [5.065, 5.805, 19.286], [1.694, 1.492, 23.191], [8.695, 2.861, 24.664], [8.617, 4.395, 20.767], [6.866, 4.515, 18.894], [8.69, 5.301, 24.718], [6.942, 5.628, 22.902], [2.061, 0.176, 17.303], [6.947, 8.156, 22.704], [1.693, 8.11, 24.658], [6.946, 0.38, 22.902], [1.695, 0.051, 24.717], [3.396, 8.255, 20.656], [10.443, 4.156, 24.294], [1.698, 1.789, 21.024], [6.97, 9.91, 19.01], [6.944, 7.142, 19.198], [8.696, 1.493, 23.193], [10.441, 5.628, 22.904], [4.298, 3.91, 14.417], [0.385, 0.99, 15.086], [7.799, 4.35, 14.416], [1.501, 4.27, 11.128], [3.436, 7.149, 19.029], [3.558, 0.709, 16.305], [8.706, 9.609, 20.773], [10.255, 8.922, 15.974], [9.367, 2.138, 15.914], [3.602, 3.603, 12.592], [0.011, 3.634, 15.831], [3.466, 2.323, 15.496], [9.55, 6.351, 14.839], [3.546, 1.572, 19.173], [5.487, 4.01, 15.937], [6.893, 1.864, 19.094], [4.048, 10.273, 12.898], [5.394, 0.686, 19.347], [1.579, 7.321, 14.474], [6.183, 8.387, 16.731], [4.965, 9.6, 20.375], [6.932, 4.68, 16.945], [5.161, 7.067, 21.06], [5.296, 5.429, 13.663], [5.497, 6.026, 17.364]]}, "structure_after_r2SCAN": {"cell_angstrom": [10.5, 10.5, 30.0], "elements": "O O O O O O Si O O O O O Si Si O O Si O O Si O O Si Si O O O Si O Si Si O O O O O Si O O O Si O O Si Si Si O Si Si Si Si Si O O Si Si O O O O O Si O O Si O O O O O O O Hf O Hf Hf O Hf Hf Hf O Hf O O O O O O O Hf Hf O Hf Hf O O O O Hf O O O Hf O O O O Hf O O O O O Hf O O O Hf Hf Hf O Hf O O O Hf Hf O O O O O O O O O O Hf Hf O O O Hf O Ta O O O O Ta O Ba Ta O O O O O O O Ta Ta O Ba O Ta O O O", "tags": "1101110100001111010000111111010101100110101000101111100111111001100000012111212122221221212121112122112121121112211121111222212211221222212111221111111111111111111111111", "positions_angstrom": [[9.713, 3.562, 10.663], [3.567, 8.848, 12.892], [5.738, 10.232, 6.394], [7.826, 9.838, 15.07], [1.335, 6.768, 17.183], [4.045, 0.49, 11.044], [6.43, 6.566, 7.622], [10.046, 9.549, 10.553], [1.25, 0.537, 7.507], [0.655, 1.933, 5.387], [3.642, 8.702, 6.832], [6.142, 5.999, 9.144], [7.333, 3.308, 13.604], [4.934, 6.478, 10.093], [10.06, 1.311, 9.143], [6.286, 8.19, 13.79], [0.728, 7.141, 8.023], [2.221, 1.77, 9.588], [9.621, 7.134, 5.476], [8.644, 1.46, 8.361], [10.139, 5.967, 7.78], [3.02, 0.403, 5.714], [3.024, 4.946, 11.724], [0.865, 1.402, 13.542], [8.243, 9.396, 12.474], [8.661, 1.183, 11.413], [7.859, 6.579, 12.554], [8.933, 5.863, 13.549], [0.461, 9.756, 5.281], [6.274, 6.906, 12.785], [0.999, 1.764, 8.544], [4.115, 5.171, 10.556], [2.16, 6.698, 7.371], [0.882, 7.414, 9.598], [7.481, 3.371, 11.976], [4.944, 6.432, 6.908], [1.363, 0.512, 5.89], [7.771, 2.448, 9.342], [10.525, 10.653, 12.921], [7.773, 0.113, 8.135], [3.176, 0.429, 9.66], [8.379, 9.39, 5.965], [8.381, 2.28, 14.351], [7.14, 9.61, 7.022], [4.124, 10.233, 6.771], [3.674, 7.267, 7.543], [5.966, 10.634, 13.168], [10.28, 2.947, 6.371], [2.293, 7.78, 13.022], [9.382, 10.319, 11.812], [0.964, 8.77, 10.462], [8.376, 2.657, 10.837], [10.15, 5.209, 12.684], [0.056, 8.493, 7.428], [9.87, 8.713, 5.975], [7.152, 9.587, 13.651], [2.445, 1.032, 13.339], [1.222, 8.358, 11.985], [5.816, 2.986, 13.944], [9.066, 1.374, 17.182], [0.544, 2.774, 12.782], [9.252, 5.818, 6.424], [8.962, 2.128, 6.909], [5.568, 7.268, 11.359], [0.262, 4.015, 11.789], [9.746, 4.379, 5.78], [3.961, 7.389, 9.138], [6.796, 8.162, 7.685], [7.65, 5.815, 6.83], [4.055, 0.388, 8.265], [0.745, 3.134, 7.687], [2.162, 9.672, 9.842], [5.168, 7.622, 23.196], [8.688, 7.937, 21.044], [3.375, 4.021, 20.561], [8.733, 6.722, 19.283], [5.167, 3.738, 24.67], [6.952, 9.288, 20.603], [3.418, 5.034, 24.3], [1.52, 1.47, 19.262], [1.668, 3.738, 24.672], [6.919, 10.285, 24.297], [10.418, 1.255, 22.911], [6.918, 3.784, 22.715], [5.255, 2.557, 21.051], [5.17, 8.99, 24.668], [5.168, 0.93, 24.722], [8.192, 3.868, 16.833], [3.416, 3.783, 22.715], [1.071, 5.94, 15.479], [3.418, 10.284, 24.297], [10.408, 10.712, 19.082], [6.916, 5.034, 24.3], [10.396, 4.108, 20.592], [10.445, 2.752, 19.084], [1.671, 5.149, 20.777], [3.418, 1.256, 22.908], [4.944, 1.004, 17.493], [8.666, 7.62, 23.198], [10.421, 9.035, 22.711], [10.371, 5.488, 19.078], [8.652, 2.657, 20.995], [10.418, 10.282, 24.299], [3.37, 5.384, 19.001], [3.419, 6.507, 22.91], [4.037, 10.434, 15.058], [1.647, 7.876, 21.003], [1.667, 7.62, 23.195], [5.18, 5.101, 20.748], [10.335, 8.031, 19.046], [8.291, 6.785, 17.182], [8.668, 8.989, 24.668], [8.667, 0.931, 24.727], [6.958, 4.044, 20.632], [2.922, 5.327, 15.086], [2.801, 6.379, 12.448], [10.419, 3.782, 22.718], [8.728, 1.386, 19.249], [10.426, 9.302, 20.567], [1.63, 6.591, 19.154], [1.894, 10.412, 20.497], [5.169, 2.371, 23.197], [3.419, 9.033, 22.713], [1.668, 6.18, 24.723], [5.167, 6.18, 24.724], [5.051, 6.609, 19.262], [1.668, 2.37, 23.199], [8.669, 3.739, 24.672], [8.599, 5.234, 20.806], [6.933, 5.283, 18.911], [8.664, 6.18, 24.726], [6.916, 6.506, 22.91], [2.056, 0.814, 17.388], [6.921, 9.035, 22.712], [1.667, 8.988, 24.666], [6.92, 1.258, 22.909], [1.669, 0.93, 24.725], [3.384, 9.077, 20.659], [10.417, 5.034, 24.301], [1.665, 2.64, 21.031], [6.938, 10.715, 19.03], [6.904, 7.936, 19.198], [8.67, 2.372, 23.2], [10.416, 6.506, 22.912], [4.428, 4.382, 14.479], [0.425, 1.454, 15.099], [7.967, 4.717, 14.23], [1.615, 4.489, 11.069], [3.448, 7.972, 19.016], [3.517, 1.21, 16.286], [8.669, 10.433, 20.784], [10.237, 9.32, 15.956], [9.427, 2.705, 15.895], [3.524, 3.874, 12.801], [0.196, 4.108, 15.81], [3.56, 2.836, 15.526], [9.703, 6.687, 14.69], [3.532, 2.4, 19.19], [5.646, 4.583, 15.982], [6.854, 2.674, 19.076], [4.078, 10.601, 12.934], [5.361, 1.497, 19.354], [1.684, 7.732, 14.49], [6.113, 9.084, 16.741], [4.943, 10.429, 20.412], [7.021, 5.375, 16.988], [5.142, 7.898, 21.068], [5.422, 5.765, 13.527], [5.517, 6.696, 17.341]]}, "run_times": ["melt and quench of 2 cells with the learned potential PET-MAD, 64 runs (169 atoms): 2,035 to 5,130 s each on 4 vCPUs (AMD EPYC, Intel Xeon).", "r²SCAN relaxation, 128 runs (169 atoms): 124 to 1,449 s each on 16 vCPUs (AMD EPYC, Intel Xeon).", "HSE06 single point, 4 runs (169 atoms): 440 to 736 s each on 16 vCPUs (AMD EPYC, Intel Xeon)."]}